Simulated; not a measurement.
{"formula": "RuI3Cl", "space_group": "Cmcm", "property": "refractive index and optical absorption", "method": {"name": "r²SCAN+rVV10 by independent particles, moved to HSE06's gap, without excitons, local fields, phonons or spin–orbit coupling", "program": "dft", "known_error": "We have no test on magnets, and in our tests on 54 other crystals with direct gaps over 1.2 eV, it missed the refractive index measured below the gap by 3% on average."}, "notes": ["Spin–orbit coupling, which is left out, may change the gap and this spectrum.", "The onsets share the error of HSE06's gap. In our one test on a magnet of a 4d or 5d metal HSE06's gap was about 2 eV wider than the measured one, and in 44 magnetic insulators of 3d metals it missed by 0.7 eV on average.", "The remaining notes are on the crystal's structure and ground state.", "Without a U, the gap in r²SCAN+rVV10 of a compound with moments on an open d shell can be several times too narrow.", "The magnetic orders were compared without spin–orbit coupling, which is strong on Ru, and can change which is lowest.", "r²SCAN+rVV10 can choose the wrong magnetic order, or give one to a crystal that really has none."], "caution": "Some of these results are doubtful; see the notes after them.", "structure": {"cell": {"a": 9.416, "b": 8.374, "c": 7.921}, "sites": [["Ru", "4c", 0, 0.0111, 0.25], ["I", "4c", 0, 0.3189, 0.25], ["I", "8e", 0.195, 0, 0], ["Cl", "4c", 0, 0.7307, 0.25]], "relaxed_in": "r²SCAN+rVV10", "starting_structure": "a calculated one from the Alexandria database"}, "values": {"refractive_index_at_long_wavelengths": 3.41, "electronic_permittivity": 11.6, "refractive_index_at_589_nm": 2.4, "refractive_index_at_589_nm_by_polarisation": {"along a": 2.28, "along b": 2.22, "along c": 2.72}, "birefringence_at_long_wavelengths": 0.229, "birefringence_at_589_nm": 0.504, "abbe_number": null, "onset_of_direct_absorption_at_1_per_μm_eV": 1.09, "onset_above_band_gap_eV": 0.31, "onset_of_direct_absorption_at_10_per_μm_eV": 1.32, "direct_absorption_at_589_nm_per_μm": 27, "efficiency_of_an_ideal_solar_cell_0.5_μm_thick_by_direct_absorption_percent": 20.0}, "ground_state": {"method": "r²SCAN+rVV10", "program": "dft", "energy_above_hull_meV_per_atom": 28, "magnetic_order": "antiferromagnetic"}, "notes_on_the_results": {"notes": ["Every transition is moved up by 0.69 eV, which makes the least direct gap 1.06 eV, as in HSE06. The band gap in HSE06 is 0.78 eV, and without phonons nothing is absorbed between the two.", "The transition across r²SCAN+rVV10's least direct gap is forbidden or nearly so: its Kane energy 2|p|²/m is under 0.01 eV. The first transition at that point whose mean Kane energy is 1 eV or more lies 0.82 eV higher.", "Some polarisation reaches 1 per μm at 1.07 eV, and at 1.21 eV all of them do, a spread of 0.14 eV. By axis, it is first reached at 1.09 eV along a, 1.21 eV along b and 1.07 eV along c.", "Up to 8 eV, the mean ε₂, smoothed by 0.1 eV, has peaks of 21 at 1.6 eV, 8.8 at 3.1 eV and 5.2 at 4.8 eV.", "Light of 589 nm lies above the direct gap, so the index there is the real part of a complex one, which we haven't tested and which can change fast with the wavelength. The mean index rises by 0.1786 from 656 to 486 nm, for an Abbe number of 7.9, which doesn't count, since the crystal absorbs at or near those wavelengths.", "Sunlight (AM1.5G) offers 55.5 mA/cm² above the band gap of 0.78 eV, of which a film 500 nm thick on a mirror, with no reflection at its front, absorbs 43.8 by direct transitions. With only the radiative loss of a perfect absorber with that gap, a film's efficiency would be 20.0%. That is as uncertain as the absorption near the edge.", "The shift exceeds the gap that it corrects, so the strength of the absorption near the edge is uncertain. Where that absorption is strong, the index is uncertain too, even at long wavelengths. In a magnet one shift for all transitions is crude, and those within an ion's own shell, which colour many such crystals, are missing. Local fields would lower the index and the absorption most for light polarised perpendicular to its chains. If p, d or f levels of I form a band edge, spin–orbit coupling mixes them, which can brighten a weak or forbidden transition, though not one that parity forbids, and can shrink the spread between polarisations.", "The remaining notes are on the crystal's structure and ground state.", "The ground state's band edges weren't searched for again with spin–orbit coupling, so its gap with that may be too wide."]}, "run_times": {"this_property": ["HSE06 single point with band energies, 2 runs (20 atoms, 3×3×3 k-mesh, bands at 10 k-points, spin-polarised): 79 s to 2.4 min each on 32 vCPUs (Intel Xeon).", "PBEsol+U single point, 6 runs (20 atoms, 4 k-points, spin-polarised): 13 to 24 s each on 4 vCPUs (Intel Xeon), summing to 1.8 min.", "PBEsol+U search for the lowest filling of the orbitals (20 atoms, 4 k-points, spin-polarised, light settings): 20 min on 4 vCPUs (Intel Xeon).", "r²SCAN+rVV10 single point with independent-particle optics (20 atoms, 64 k-points, 277 bands, k·p interpolation between the k-points, spin-polarised): 3.3 min on 16 vCPUs (Intel Xeon).", "r²SCAN+rVV10 single point with independent-particle optics (20 atoms, 64 k-points, 1 k-point for the optics, 47 empty bands, spin-polarised): 73 s on 16 vCPUs (Intel Xeon).", "Together these used 4.7 vCPU-hours."]}}